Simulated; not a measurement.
{"formula": "Ca3TeSe2", "space_group": "P-3m1", "property": "large polarons", "method": {"name": "r²SCAN+rVV10, by Fröhlich's model and Feynman's solution of it, from the band masses, the Born charges and the vibrations at Γ, with the response to a field in r²SCAN", "program": "dft", "known_error": "In our tests on six simple semiconductors and halides, the electrons' coupling lay within 20% of the value that follows from measurements in five (listed by Devreese, arXiv:cond-mat/0004497) and was half of it in CuCl (whose measured phonon we took from memory), and holes, edges of d or f bands and compounds of Pb, Bi or Po weren't tested."}, "notes": ["Spin–orbit coupling is left out. Where an edge is made of the levels of Te or Se, other than s levels, it can change that carrier's mass severalfold, and the other values change with the mass.", "Masses are in electron masses, at the polar phonons' energy from each band edge, and α is the Fröhlich coupling. The model leaves out short-range forces, which can trap a carrier whatever its α.", "The remaining notes are on the crystal's structure and ground state.", "The gap in r²SCAN+rVV10 is typically 20 to 30% too narrow, by our tests.", "With spin–orbit coupling a gap in r²SCAN+rVV10 is usually too narrow, so it needn't be nearer the real one than the gap without."], "structure": {"cell": {"a": 4.276, "c": 10.509}, "sites": [["Ca", "1a", 0, 0, 0], ["Ca", "2d", "1/3", "2/3", 0.3185], ["Te", "1b", 0, 0, 0.5], ["Se", "2d", "1/3", "2/3", 0.8405]], "relaxed_in": "r²SCAN+rVV10", "starting_structure": "a calculated one from the Open Quantum Materials Database"}, "values": {"electron_frohlich_coupling": 1.27, "electron_polaron_binding_meV": 40, "electron_polaron_mass_m_e": 0.5, "hole_frohlich_coupling": 1.53, "hole_polaron_binding_meV": 49, "hole_polaron_mass_m_e": 0.88, "mean_longitudinal_polar_phonon_meV": 31}, "ground_state": {"method": "r²SCAN+rVV10", "program": "dft", "energy_above_hull_meV_per_atom": 18, "magnetic_order": "none"}, "notes_on_the_results": {"notes": ["ε∞ is 5.45 and ε₀ is 11.1, and 1/ε∞ − 1/ε₀, as a mean over directions, is 0.0932. The longitudinal polar modes that screen most lie at about 31 meV.", "Electrons, at M: the conductivity mass is 0.38, and α uses ⟨√m⟩² = 0.43. Summed over the polar modes, α is 1.27, and with a mean phonon of 31 meV the length √(ħ/2mω) is 16.9 Å. The polaron is bound by 40.3 meV, and its mass is 0.50. With the band's anisotropy, the coupling is taken to add to the polaron's mass as α = 1.45 would in a round band. By direction and band, the masses run from about 0.27 to 1.4 or more, so one mass stands for them only roughly.", "Holes, at Γ: the conductivity mass is 0.64, and α uses ⟨√m⟩² = 0.62, over 2 bands. Summed over the polar modes, α is 1.53, and with a mean phonon of 31 meV the length √(ħ/2mω) is 14.1 Å. The polaron is bound by 48.7 meV, and its mass is 0.88. The bands' mixing, which is left out, would make the polaron heavier. By direction and band, the masses run from about 0.20 to 1.6 or more, so one mass stands for them only roughly."]}, "run_times": {"this_property": ["r²SCAN+rVV10 finite-difference Γ-point phonons with their ground state (6 atoms, 144 k-points): 19 s on 16 vCPUs (AMD EPYC).", "r²SCAN DFPT permittivity and Born charges with their ground state (6 atoms, 144 k-points, further k-points of its own for the field's response): 19 s on 16 vCPUs (AMD EPYC).", "r²SCAN+rVV10 single point with band energies, 2 runs (6 atoms, 81 k-points): 9 s (bands at 98 k-points) and 11 s (bands at 56 k-points) on 4 vCPUs (AMD EPYC).", "Together these used 11 vCPU-minutes."]}}